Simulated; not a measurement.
{"formula": "KLiMgO2", "space_group": "C2/m", "property": "band gap", "method": {"name": "HSE06, without phonons or spin–orbit coupling, but for the values that name the coupling", "program": "dft", "known_error": "In our tests on four oxides of alkali or alkaline-earth metals to which it gave over 4 eV, HSE06 was 1.0 to 1.7 eV narrower than the measured band gap."}, "notes": ["HSE06's band edges were sought on its k-mesh, at points where the ground state's bands lie at or near their edges, and where its own levels pointed to a narrower gap. So a place that symmetry doesn't fix is usually taken from those bands, and is only rough.", "Coordinates of k are in the reciprocal axes of the conventional cell.", "In hindsight, the tests on four oxides probably overstate HSE06's error by about a fifth, since for Li₂O and CaO they set its indirect gap against a measured one that is probably direct. With its direct gaps for those two, HSE06 is about 0.8 to 1.35 eV too narrow."], "values": {"band_gap_eV": 5.13, "gap_type": "indirect", "valence_top_at": "near k = (0, 0.36, 0.5)", "conduction_bottom_at": "Γ", "least_direct_gap_eV": 5.2, "least_direct_gap_at": "Γ", "band_gap_with_spin_orbit_eV": 5.13}, "structure": {"cell": {"a": 10.812, "b": 3.348, "c": 8.258, "beta": 120.12}, "sites": [["K", "4i", 0.1607, 0, 0.1309], ["Li", "4i", 0.3361, 0, 0.5525], ["Mg", "4i", 0.0408, 0, 0.6803], ["O", "4i", 0.1557, 0, 0.5549], ["O", "4i", 0.4601, 0, 0.1961]], "relaxed_in": "r²SCAN", "starting_structure": "a calculated one, made by putting other elements into a structure from the Materials Project or the Crystallography Open Database and relaxing it with the learned potential PET-OMat"}, "ground_state": {"method": "r²SCAN", "program": "dft", "energy_above_hull_meV_per_atom": 11, "band_gap_eV": 4.22, "magnetic_order": "none"}, "notes_on_the_results": {"notes": ["Spin–orbit coupling doesn't change the gap in r²SCAN on this structure, and so is taken not to change HSE06's."]}, "run_times": {"this_property": ["HSE06 single point with band energies (10 atoms, 54 k-points, bands at 7 k-points): 9 s on 16 vCPUs (AMD EPYC).", "r²SCAN+SOC single point with band energies (10 atoms, 81 k-points, with a search for the band edges over many further k-points): 7 s on 16 vCPUs (AMD EPYC).", "Together these used 4.3 vCPU-minutes.", "Of these, the runs added for a study of the band edges with spin–orbit coupling (methods run: r²SCAN+SOC) used 1.9 vCPU-minutes.", "A calculation may also rest on runs that weren't added for it."]}}